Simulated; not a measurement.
{"formula": "SrRhPF", "space_group": "P4/nmm", "property": "optical response and colour of a metal", "method": {"name": "r²SCAN", "program": "dft", "known_error": "In our tests on 21 metals, its reflectance near 633 nm missed the measured one by 4 percentage points in the median, but by 19 to 28 in copper, TiN and AuAl₂, and in an earlier test by 38 in VN."}, "notes": ["The spectrum is that of independent particles, without local fields or spin–orbit coupling. The free electrons' damping isn't calculated, but taken as 0.1 eV. The transitions between bands are smeared by 0.1 eV, and their lifetimes, which would smooth peaks and dips, are left out.", "A reflectance is a flat surface's at normal incidence, and the colour is that of its mirror reflection in daylight. They and ε are means over polarisations. The film is free-standing and has that mean ε, and the sunlight is AM1.5G. The sphere is far smaller than the wavelength, and a value for a range is a mean over photon energy. The dip is the lowest clear local minimum from 390 to 750 nm, and its place is only rough.", "These are the figures of the magnetic order that is given, and can change much with that order. The plasma energy and colour can be far off if the moments are false.", "The lowest plasmon is taken as the first energy at which ε₁ rises through zero with an ε₂ under 2, or under 5 if that zero is sharp. The strongest peak of energy loss can lie far higher. Over 8 eV ε₁ often grazes zero, so the plasmon can be many eV wide, and another zero could have counted. Its energy hasn't been tested against measurement."], "caution": "The crystal's structure or ground state is in some doubt; see the notes after the results.", "structure": {"origin_choice": 2, "cell": {"a": 4.033, "c": 8.614}, "sites": [["Sr", "2c", 0.25, 0.25, 0.3354], ["Rh", "2a", 0.75, 0.25, 0], ["P", "2c", 0.25, 0.25, 0.8598], ["F", "2b", 0.75, 0.25, 0.5]], "relaxed_in": "r²SCAN", "starting_structure": "a calculated one from the Alexandria database"}, "values": {"unscreened_plasma_energy_of_free_electrons_eV": 3.46, "least_unscreened_plasma_energy_over_polarisations_eV": 0.11, "polarisation_of_plasmon_and_onset": "across c", "lowest_plasmon_eV": 13.93, "interband_onset_eV": null, "reflectance_percent": {"450 nm": 30, "550 nm": 33, "633 nm": 26, "650 nm": 24}, "permittivity_at_633_nm": {"ε1": 7.9, "ε2": 3.5}, "dip_in_reflectance": {"wavelength_nm": 740, "reflectance_percent": 19}, "interband_ε2": {"0.5 eV": 6.9, "0.75 eV": 6.8, "1 eV": 7.4, "1.25 eV": 3.2, "1.5 eV": 1.8, "2 eV": 4.0, "3 eV": 6.8, "5 eV": 3.3}, "colour_CIELAB": {"L*": 64, "a*": -11, "b*": 2, "C*": 11}, "sunlight_absorbed_by_an_opaque_piece_percent": 63, "daylight_through_a_10_nm_film_percent": 48, "width_of_hyperbolic_range_eV": 0.51, "absorption_of_a_small_sphere_in_water_um2_per_um3": {"400 to 700 nm": 15, "700 to 1350 nm": 12}, "mean_interband_ε2_from_800_to_2500_nm": 5.4}, "ground_state": {"method": "r²SCAN", "program": "dft", "energy_above_hull_meV_per_atom": 7, "magnetic_order": "ferromagnetic", "kind_of_order_is_decided_in_this_method": false}, "notes_on_the_results": {"notes": ["The free electrons' plasma energy is 3.46 eV (4.2 across c and 0.1 along c). The plasmon is given for light polarised across c, where the crystal conducts best. That polarisation's ε₁ first rises through zero at 1.54 eV, but with an ε₂ of 3.1 that is too damped to count as a plasmon. With such a loss a zero counts only if its width is under a fifth of its energy, and this one's width is 0.32 eV. The lowest zero that is sharp, or has little loss, is the plasmon at 13.93 eV. By axis, the lowest plasmons are: none under 8 eV (a zero at 1.54 eV is too damped) across c and 7.13 eV along c.", "Up to 8 eV, the mean ε₂ of the transitions between bands has local peaks of 8.6 at 0.9 eV, 10 at 2.4 eV, 5.3 at 4.1 eV and 5.7 at 5.8 eV. For light polarised across c, the ε₂ of the transitions between bands is already over 1 at 0.3 eV, the lowest energy that is looked at, so no onset is given. A clear window, in which it stays under 1 just above the plasmon, is looked for only where the plasmon lies under 5 eV.", "At 633 nm, depending on the polarisation, it reflects 24% across c and 29% along c, a contrast of 5 points.", "Between 0.5 and 5 eV, a small sphere of it in water absorbs with its most prominent peak at 1.40 eV, where its cross-section for each volume is 29 μm² per μm³ and ε is −3.1 + 3.5i for the polarisation that absorbs most. By 5 eV that cross-section has risen further, to 51. The sphere's plasmon needs ε₁ near −3.5 and a small ε₂.", "From 0.3 eV, the lowest energy that is looked at, to 0.81 eV the crystal is hyperbolic: ε₁ is negative for one polarisation and positive for another, and in both larger in size than ε₂. The loss matters least at 0.37 eV, where ε is −103 + 42i across c and 7.2 + 0.32i along c. Its upper end is set by the negative ε₁, and just beyond it ε is −15 + 15i across c. The next widest such range is from 1.00 to 1.37 eV.", "The remaining notes are on the crystal's structure and ground state.", "The magnetic order is undecided, since the lowest states are too close to rank with confidence. DFT often gives a metal weak moments that the real one lacks, so this one's may not be real."]}, "run_times": {"this_property": ["r²SCAN single point with independent-particle optics (8 atoms, 576 k-points, 104 bands, k·p interpolation between the k-points, spin-polarised): 2.1 min on 4 vCPUs (AMD EPYC)."]}}